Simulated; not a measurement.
{"formula": "YBi(BO3)2", "space_group": "R-3", "property": "refractive index and optical absorption", "method": {"name": "r²SCAN by independent particles, moved to HSE06's gap, without excitons, local fields, phonons or spin–orbit coupling", "program": "dft", "known_error": "In our tests on 54 crystals with direct gaps over 1.2 eV, it missed the refractive index measured below the gap by 3% on average, while Abbe numbers were about a quarter too high, and absorption near the edge was often only half the measured."}, "notes": ["If p, d or f levels of Bi form a band edge, spin–orbit coupling mixes them, which can brighten a weak or forbidden transition, though not one that parity forbids, and can shrink the spread between polarisations.", "The onsets share the error of HSE06's gap. In our tests on 56 compounds of Tl, Pb or Bi, HSE06 without spin–orbit coupling missed the measured gap by 0.5 eV on average, and was usually too wide.", "Coordinates of k are in the reciprocal axes of the conventional cell.", "The remaining notes are on the crystal's structure and ground state.", "With spin–orbit coupling a gap in r²SCAN is usually too narrow, so it needn't be nearer the real one than the gap without."], "caution": "Some of these results are doubtful; see the notes after them.", "structure": {"cell": {"a": 5.052, "c": 16.888}, "sites": [["Y", "3a", 0, 0, 0], ["Bi", "3b", 0, 0, 0.5], ["B", "6c", 0, 0, 0.2512], ["O", "18f", 0.0155, 0.2802, 0.7485]], "relaxed_in": "r²SCAN", "starting_structure": "a calculated one, made by putting other elements into a structure from the Materials Project or the Crystallography Open Database and relaxing it with the learned potential PET-OMat"}, "values": {"refractive_index_at_long_wavelengths": 1.93, "electronic_permittivity": 3.72, "refractive_index_at_589_nm": 1.97, "refractive_index_at_589_nm_by_polarisation": {"across c": 1.99, "along c": 1.92}, "birefringence_at_long_wavelengths": 0.07, "birefringence_at_589_nm": 0.077, "abbe_number": 33, "onset_of_direct_absorption_at_1_per_μm_eV": 5.27, "onset_above_band_gap_eV": 0.11, "onset_of_direct_absorption_at_10_per_μm_eV": 5.42, "direct_absorption_at_589_nm_per_μm": 0, "efficiency_of_an_ideal_solar_cell_0.5_μm_thick_by_direct_absorption_percent": 0.0}, "ground_state": {"method": "r²SCAN", "program": "dft", "energy_above_hull_meV_per_atom": 23, "magnetic_order": "none"}, "notes_on_the_results": {"notes": ["Every transition is moved up by 0.82 eV, which makes the least direct gap 5.27 eV, as in HSE06. The band gap in HSE06 is 5.16 eV, and without phonons nothing is absorbed between the two.", "The transition across r²SCAN's least direct gap, at the zone-boundary point k = (0.5, 0, 0.5), is weak: its Kane energy 2|p|²/m is 0.81 eV, as a mean over polarisations (1.2 across c and 0.00 along c). The first transition at that point whose mean Kane energy is 1 eV or more lies 0.80 eV higher.", "Some polarisation reaches 1 per μm at 5.27 eV, and at 5.47 eV all of them do, a spread of 0.21 eV. By axis, it is first reached at 5.27 eV across c and 5.47 eV along c.", "Up to 12 eV, the mean ε₂, smoothed, has peaks of 3.8 at 6.1 eV, 5.7 at 7.5 eV and 3.3 at 10.9 eV.", "Spin–orbit coupling, which is left out, narrows the least direct gap by 0.85 eV, and may move the onsets by as much.", "The remaining notes are on the crystal's structure and ground state.", "Without spin–orbit coupling, a wide gap in r²SCAN of an oxide of Bi is typically within about 10% of the measured edge of absorption."]}, "run_times": {"this_property": ["HSE06 single point with band energies (10 atoms, 50 k-points, bands at 4 k-points): 9 s on 16 vCPUs (Intel Xeon).", "r²SCAN single point with independent-particle optics, 2 runs (10 atoms, 196 k-points): 10 s (1 k-point for the optics, 23 empty bands) and 2.7 min (34 empty bands) on 4 vCPUs (AMD EPYC).", "Together these used 14 vCPU-minutes."]}}